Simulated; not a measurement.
{"formula": "CrVO4", "space_group": "Imma", "property": "magnetic ordering temperature, exchange couplings and magnons", "method": {"name": "r²SCAN+U (U = 1 eV on Cr and 1 eV on V) fit to collinear orders' energies, with a classical Monte Carlo", "program": "The DFT code and UppASD 6.0.2", "known_error": "On oxides and fluorides with a U it was mostly too low, and came within a quarter of the measured ordering temperature for 7 of 9 in our first test but only 1 of 11 in a second, where it gave 0.1 to 2 times the measured one, and it was far too high for a ferromagnetic iodide."}, "notes": ["The couplings are from the energies of collinear orders, with the relaxed crystal held. 17 runs were made, in cells of up to 24 atoms. The k-meshes have 36 to 72 points.", "The magnons are from linear spin-wave theory without anisotropy.", "The Curie–Weiss temperature is much rougher than an ordering temperature, and can have the wrong sign where couplings compete.", "A coupling's neighbours are the number of such pairs that an atom of its first site has, on average.", "With the same couplings, quantum spins S would have mean-field and Curie–Weiss temperatures (S + 1)/S times as large as these classical ones.", "With a U the couplings and magnons may still be too strong. Classical spins order too low, which can hide that in the temperature.", "The remaining notes are on the crystal's structure and ground state.", "In our tests on oxides, the gap in r²SCAN with a U missed measured ones by 0.5 eV on average, and was about as often too wide as too narrow.", "r²SCAN+U can choose the wrong magnetic order, or give one to a crystal that really has none."], "structure": {"cell": {"a": 5.984, "b": 6.102, "c": 6.65}, "sites": [["Cr", "4c", 0.25, 0.25, 0.25], ["V", "4e", 0, 0.25, 0.7022], ["O", "8h", 0, 0.0412, 0.2312], ["O", "8i", 0.2246, 0.25, 0.549]], "relaxed_in": "r²SCAN+U (U = 1 eV on Cr and 1 eV on V)", "starting_structure": "a calculated one from the Alexandria database"}, "values": {"neel_temperature_K": 28, "mean_field_temperature_K": 38, "curie_weiss_temperature_K": -1.6, "model_keeps_the_order": true, "magnon_bandwidth_meV": 11, "fastest_magnon_speed_km_per_s": 2.1, "slowest_magnon_speed_km_per_s": 1.3, "mean_spins_with_what_they_induce_μB": {"Cr": 3.0}, "chief_couplings": [{"pair": "Cr–Cr", "distance_Å": 2.99, "neighbours": 2, "spins": "opposed", "J_meV": -1.49}, {"pair": "Cr–Cr", "distance_Å": 4.51, "neighbours": 4, "spins": "parallel", "J_meV": 1.51}, {"pair": "Cr–Cr", "distance_Å": 5.41, "neighbours": 4, "spins": "opposed", "J_meV": -0.41}, {"pair": "Cr–Cr", "distance_Å": 5.41, "neighbours": 4, "spins": "opposed", "J_meV": 0.08}, {"pair": "Cr–Cr", "distance_Å": 5.98, "neighbours": 2, "spins": "parallel", "J_meV": -0.2}, {"pair": "Cr–Cr", "distance_Å": 6.1, "neighbours": 2, "spins": "parallel", "J_meV": -0.45}, {"pair": "Cr–Cr", "distance_Å": 6.8, "neighbours": 4, "spins": "opposed", "J_meV": -0.21}]}, "measured": ["Measured on CrVO4 (CrVO4 type, Cmcm): Néel temperature 50 K (approximate).", "Measured on CrVO4 (Cmcm): Néel temperature 50 K."], "ground_state": {"method": "r²SCAN+U", "program": "dft", "energy_above_hull_meV_per_atom": 41, "magnetic_order": "antiferromagnetic"}, "notes_on_the_results": {"notes": ["They are fitted to E = −Σ J e·e over pairs of unit vectors, so a positive J favours parallel spins. There are 8 couplings, out to 6.8 Å, which take in those of longer bonds. Of the couplings, 1 is too small to tell from none, and taken as none. The fit misses the energies by 0.04 meV per spin, where those energies span 9.8 meV per spin.", "All of one atom's couplings add up to: Cr +9.86 meV. In such a sum each counts as positive where it favours this order. In the model, parallel spins lie 5.1 meV per spin above this order, with the structure held.", "In the model this order is stable against every small turn, so no spiral, canting or other order lies lower.", "The remaining notes are on the crystal's structure and ground state.", "The crystal lies 41 meV per atom above another structure of this formula, a measured one (COD 1537316) in space group Cmcm."]}, "run_times": {"this_property": ["r²SCAN+U single point, 6 runs (spin-polarised): from 16 s (12 atoms, 72 k-points) to 46 s (24 atoms, 36 k-points) on 4 vCPUs (Intel Xeon), summing to 3.4 min.", "r²SCAN+U single point, 11 runs (24 atoms, 48 k-points, spin-polarised): 9 to 36 s each on 16 vCPUs (Intel Xeon), summing to 2.7 min.", "UppASD, classical Heisenberg Monte Carlo temperature scan with the model's ground state and spin waves (4 spins and 44 couplings per cell, supercells of some thousands of spins): 28 s on 16 vCPUs (AMD EPYC).", "Together these used 64 vCPU-minutes."]}}